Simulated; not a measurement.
{"formula": "RbFeF4", "space_group": "Pbcm", "property": "electronic permittivity and Born charges", "method": {"name": "HSE06 perturbation theory, with the ions held, on the structure from r²SCAN+U (U = 2.5 eV on Fe), in its magnetic order", "program": "dft", "known_error": "In our tests of HSE06 on 15 magnetic insulators, beside four in which it gave no value or didn't finish, the electronic permittivity was typically 6% from the measured one, and no crystal's mean error was much over 10%, except in two compounds of Eu, whose values were 20 and 51% too high."}, "notes": ["The indices and the reflectance, at normal incidence, hold well below the gap and above the vibrations, and the polarisability is by Clausius and Mossotti's relation. A single permittivity is a mean over directions, and the single index and the reflectance follow from the mean electronic permittivity. The principal indices are listed lowest first, and the birefringence is their spread.", "Tensors have x along a and y in the plane of a and b, and a Born tensor is that of the atom at its site's listed position, with a row for each direction of the field. An element's sites are numbered in the structure's order.", "The structure's stability wasn't tested in HSE06.", "The remaining notes are on the crystal's structure and ground state.", "In our tests on five chlorides and bromides, the gap in r²SCAN with a U was up to 1.5 eV too narrow. We have tested no fluoride, whose gap may be several eV too narrow.", "r²SCAN+U can choose the wrong magnetic order, or give one to a crystal that really has none."], "values": {"electronic_permittivity": 2.31, "refractive_index": 1.52, "principal_refractive_indices": [1.515, 1.521, 1.523], "birefringence": 0.008, "reflectance_below_the_gap": 0.043, "electronic_polarisability_Å3_per_formula_unit": 6.66, "electronic_permittivity_tensor": [[2.32, 0, 0], [0, 2.3, 0], [0, 0, 2.31]], "born_charges_e": [{"site": "Rb", "mean": 1.29, "tensor": [[1.38, 0.17, 0], [0.08, 1.22, 0], [0, 0, 1.26]]}, {"site": "Fe", "mean": 3.49, "tensor": [[3.33, -0.08, 0.11], [0.11, 3.55, -0.02], [-0.06, 0.02, 3.6]]}, {"site": "F1", "mean": -1.23, "tensor": [[-0.76, 0, 0], [0, -2.22, 0.01], [0, 0, -0.71]]}, {"site": "F2", "mean": -1.23, "tensor": [[-0.71, -0.01, 0], [0.01, -0.69, 0], [0, 0, -2.3]]}, {"site": "F3", "mean": -1.16, "tensor": [[-1.62, -0.18, -0.19], [-0.23, -0.93, -0.01], [-0.21, -0.01, -0.92]]}]}, "structure": {"cell": {"a": 6.206, "b": 7.67, "c": 7.715}, "sites": [["Rb", "4d", 0.4864, 0.2053, 0.25], ["Fe", "4a", 0, 0, 0], ["F", "4c", 0.0875, 0.25, 0], ["F", "4d", 0.069, 0.514, 0.25], ["F", "8e", 0.2873, 0.5568, 0.5463]], "relaxed_in": "r²SCAN+U (U = 2.5 eV on Fe)", "starting_structure": "a measured one from the Crystallography Open Database"}, "ground_state": {"method": "r²SCAN+U", "program": "dft", "energy_above_hull_meV_per_atom": 0, "magnetic_order": "antiferromagnetic"}, "run_times": {"this_property": ["HSE06 single point (48 atoms, 4 k-points, spin-polarised): 31 s on 16 vCPUs (AMD EPYC).", "HSE06 DFPT permittivity and Born charges with their ground state (48 atoms, 4 k-points, further k-points of its own for the field's response, spin-polarised): 15 min on 32 vCPUs (Intel Xeon).", "Together these used 8.3 vCPU-hours."]}}